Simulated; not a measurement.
{"material": "amorphous Ta₀.₉Nb₀.₁O₂.₅ on Si", "family": "amorphous insulators on silicon, germanium and other cubic channels", "design": {"channel": "Si", "host": "Ta", "guest": "Nb", "share": 0.1, "nitrogen": 0}, "what": "one periodic stack of amorphous Ta₀.₉Nb₀.₁O₂.₅ and Si(001), with two interfaces", "formula": "Nb3Ta27O91Si88", "method": "A stack is periodic, with two abrupt interfaces on Si(001), and has no native oxide, interlayer, hydrogen or fixed charge. The insulator has just enough extra anions to take the electrons of the faces' cut bonds. The insulator was melted and quenched between the faces by the learned potential PET-MAD, with every mass set to 25 u, under restraints that keep the channel whole, its back bonds free of anions, the anions apart and the film unpolarised. Then r²SCAN relaxed it for up to about eight steps at one k-point, with the channel's inner planes held, and lined up the two sides by the potentials at their atoms. The insulator's edges are medians over 6 cells of the glass alone, which PET-MAD quenched and r²SCAN relaxed. They are from PBE0 with 1/ε∞ of exact exchange, in one snapshot of PET-MAD's zero-point and 300 K vibrations. The channel's edges are HSE06's at r²SCAN's lattice, with the valence edge raised as spin–orbit coupling raises r²SCAN's. The code is our DFT code, but for the channel's lattice and spin–orbit shift and the glass's ε∞, which are VASP's.", "check_against_measurements": {"summary": "This method failed its check, against internal photoemission from one group on 12 channels and photoemission from seven groups on silicon. Between channels, a change in the insulator's conduction edge over the channel's valence edge was 0.68 eV off (root mean square), where 0.5 was allowed and predicting no change gives 0.70. A change of insulator was 0.69 eV off for electrons, against 0.64, and 0.87 for holes, against 0.92. Without silica, both were about twice as far off as predicting no change. Against internal photoemission, the conduction edges of insulators other than silica lay 0.5 eV too low on silicon, on average, and 0.5 eV too high on germanium. Barriers for holes were 0.7 eV too high on average, and Al₂O₃'s and HfO₂'s on silicon 0.9 to 2.3 eV too high. Nine of the alloy channels weren't compared, SiGe among them. The channel's gap, which the barrier for electrons subtracts, is unchecked, as are the density, the permittivity and the bonds.", "properties": {}}, "caveats": ["The potential feels no long-range field, and it sets where the ions near the interface end up, and so the interface's dipole. Melting eight pairs again in r²SCAN moved their mean barriers by up to 0.7 eV, and the standard errors leave that out.", "A stack has a gap if r²SCAN gives it over 0.3 eV at its one k-point. The others are averaged in, and the mean is unsound if they are the majority.", "By our own rule, a cell is partly crystallised if its cations' strongest Bragg peak is over half a perfect crystal's. Glassy ones have 0.15 to 0.4 of it, and some lie between.", "The hybrid's gaps of these glasses can miss those of real films by about 2 eV either way. Silica's is 9.9 eV against a measured 8.9 (Afanas'ev and Stesmans, 2000)."], "against_photoemission": "This very pair wasn't compared. In the check's Ta₂O₅ on Si, the barrier for holes is 0.53 eV above one group's measured value. This design may miss by another amount.", "this_stack": {"electron_barrier_ev": 0.318, "hole_barrier_ev": 4.015, "r2scan_gap_at_one_k_point_ev": 0.347}, "mean_of_all_stacks": {"electron_barrier_ev": 0.449, "hole_barrier_ev": 3.884, "percent_with_a_gap": 70.0}, "partly_crystallised": false, "strongest_bragg_peak_of_the_cations": 0.282, "mean_atom_of_the_channel_faces": {"bonds_to_insulator_anions": 2.062, "bonds_to_insulator_cations": 0.0, "bonds_along_the_face": 0.0, "share_with_under_four_bonds": 0.0}, "largest_force_left_ev_angstrom": 0.059, "quench_ps": 13.8, "structure_from_learned_potential": {"lattice_angstrom": [[10.88, 0.0, 0.0], [0.0, 10.88, 0.0], [0.0, 0.0, 32.087]], "sites_fractional": [["Si", 0.0222, 0.0096, 0.4167], ["Si", 0.223, 0.2275, 0.4247], ["Si", 0.0324, 0.5371, 0.4306], ["Si", 0.2639, 0.7343, 0.4322], ["Si", 0.4572, 0.9684, 0.428], ["Si", 0.7538, 0.2427, 0.4128], ["Si", 0.5197, 0.5213, 0.426], ["Si", 0.7256, 0.7364, 0.4316], ["Si", 0.1215, 0.3812, 0.3855], ["Si", 0.3672, 0.1187, 0.3832], ["Si", 0.138, 0.8602, 0.3832], ["Si", 0.3761, 0.6221, 0.3824], ["Si", 0.617, 0.3746, 0.3806], ["Si", 0.8822, 0.1182, 0.3748], ["Si", 0.6193, 0.8775, 0.3869], ["Si", 0.8765, 0.6308, 0.388], ["Si", 0.0051, 0.2562, 0.3386], ["Si", 0.2467, 0.9958, 0.3392], ["Si", 0.9979, 0.7504, 0.3412], ["Si", 0.2502, 0.4975, 0.3405], ["Si", 0.4929, 0.2467, 0.34], ["Si", 0.7444, 0.9933, 0.3394], ["Si", 0.5012, 0.7505, 0.3407], ["Si", 0.7519, 0.5029, 0.3417], ["Si", 0.125, 0.125, 0.2967], ["Si", 0.375, 0.375, 0.2967], ["Si", 0.125, 0.625, 0.2967], ["Si", 0.375, 0.875, 0.2967], ["Si", 0.625, 0.125, 0.2967], ["Si", 0.875, 0.375, 0.2967], ["Si", 0.625, 0.625, 0.2967], ["Si", 0.875, 0.875, 0.2967], ["Si", 0.0, 0.0, 0.2543], ["Si", 0.25, 0.25, 0.2543], ["Si", 0.0, 0.5, 0.2543], ["Si", 0.25, 0.75, 0.2543], ["Si", 0.5, 0.0, 0.2543], ["Si", 0.75, 0.25, 0.2543], ["Si", 0.5, 0.5, 0.2543], ["Si", 0.75, 0.75, 0.2543], ["Si", 0.125, 0.375, 0.2119], ["Si", 0.375, 0.125, 0.2119], ["Si", 0.125, 0.875, 0.2119], ["Si", 0.375, 0.625, 0.2119], ["Si", 0.625, 0.375, 0.2119], ["Si", 0.875, 0.125, 0.2119], ["Si", 0.625, 0.875, 0.2119], ["Si", 0.875, 0.625, 0.2119], ["Si", 0.0, 0.25, 0.1695], ["Si", 0.25, 0.0, 0.1695], ["Si", 0.0, 0.75, 0.1695], ["Si", 0.25, 0.5, 0.1695], ["Si", 0.5, 0.25, 0.1695], ["Si", 0.75, 0.0, 0.1695], ["Si", 0.5, 0.75, 0.1695], ["Si", 0.75, 0.5, 0.1695], ["Si", 0.125, 0.125, 0.1271], ["Si", 0.375, 0.375, 0.1271], ["Si", 0.125, 0.625, 0.1271], ["Si", 0.375, 0.875, 0.1271], ["Si", 0.625, 0.125, 0.1271], ["Si", 0.875, 0.375, 0.1271], ["Si", 0.625, 0.625, 0.1271], ["Si", 0.875, 0.875, 0.1271], ["Si", 0.9953, 0.0043, 0.0833], ["Si", 0.253, 0.2462, 0.088], ["Si", 0.998, 0.5029, 0.0858], ["Si", 0.2475, 0.7522, 0.083], ["Si", 0.4984, 0.0015, 0.0833], ["Si", 0.7496, 0.2515, 0.0825], ["Si", 0.4995, 0.5013, 0.0852], ["Si", 0.7397, 0.7615, 0.0875], ["Si", 0.1293, 0.3704, 0.0488], ["Si", 0.3718, 0.1288, 0.0425], ["Si", 0.1172, 0.8763, 0.0406], ["Si", 0.3768, 0.6251, 0.0421], ["Si", 0.6241, 0.3807, 0.0413], ["Si", 0.8771, 0.1338, 0.0376], ["Si", 0.623, 0.8794, 0.0398], ["Si", 0.8665, 0.6379, 0.0497], ["Si", 0.0345, 0.2452, 0.999], ["Si", 0.2244, 0.0247, 0.0014], ["Si", 0.9613, 0.77, 0.002], ["Si", 0.2648, 0.4737, 0.0057], ["Si", 0.4751, 0.2762, 0.0009], ["Si", 0.7676, 0.9868, 0.997], ["Si", 0.5214, 0.7266, 0.9988], ["Si", 0.7376, 0.5328, 0.005], ["O", 0.9693, 0.9679, 0.4636], ["O", 0.2308, 0.4121, 0.6419], ["O", 0.8715, 0.086, 0.7053], ["O", 0.4978, 0.6261, 0.8099], ["O", 0.0156, 0.3358, 0.959], ["O", 0.2406, 0.2639, 0.7068], ["Ta", 0.2121, 0.2368, 0.6422], ["O", 0.7103, 0.0436, 0.954], ["O", 0.1054, 0.5773, 0.8973], ["O", 0.2771, 0.0756, 0.6635], ["Ta", 0.2414, 0.5399, 0.8665], ["O", 0.5762, 0.8928, 0.792], ["Ta", 0.8109, 0.0022, 0.575], ["O", 0.2785, 0.2739, 0.4692], ["O", 0.2086, 0.5901, 0.813], ["Ta", 0.3269, 0.8375, 0.9195], ["Ta", 0.3866, 0.6517, 0.7014], ["O", 0.683, 0.1441, 0.4436], ["Ta", 0.0145, 0.8485, 0.8693], ["Ta", 0.9331, 0.4924, 0.5965], ["Ta", 0.3782, 0.123, 0.7079], ["O", 0.6983, 0.2833, 0.6753], ["O", 0.3945, 0.9332, 0.8834], ["O", 0.3137, 0.6853, 0.4817], ["O", 0.7518, 0.723, 0.8041], ["O", 0.7479, 0.775, 0.482], ["O", 0.4994, 0.0288, 0.4725], ["O", 0.1917, 0.11, 0.5198], ["O", 0.2551, 0.1324, 0.8398], ["Ta", 0.1983, 0.5577, 0.6103], ["O", 0.9679, 0.0067, 0.5521], ["O", 0.3317, 0.4229, 0.5354], ["O", 0.4637, 0.1978, 0.5303], ["O", 0.3593, 0.6659, 0.8881], ["O", 0.7505, 0.8435, 0.5705], ["O", 0.3029, 0.6437, 0.6523], ["Ta", 0.6226, 0.1414, 0.9129], ["Ta", 0.577, 0.8729, 0.7344], ["Ta", 0.3421, 0.2723, 0.8561], ["O", 0.1114, 0.3697, 0.7744], ["O", 0.1272, 0.1317, 0.9861], ["O", 0.9872, 0.6816, 0.962], ["Ta", 0.8729, 0.2271, 0.6701], ["O", 0.0231, 0.7377, 0.8276], ["O", 0.9997, 0.8272, 0.7466], ["O", 0.2864, 0.9578, 0.962], ["O", 0.8426, 0.4897, 0.9727], ["O", 0.2402, 0.706, 0.7327], ["Ta", 0.3929, 0.5853, 0.5186], ["Ta", 0.5385, 0.3444, 0.6826], ["O", 0.3672, 0.3219, 0.8014], ["Ta", 0.7191, 0.6863, 0.5338], ["O", 0.1496, 0.8246, 0.9059], ["Ta", 0.846, 0.3928, 0.4967], ["O", 0.7561, 0.5436, 0.504], ["O", 0.1127, 0.1233, 0.4398], ["Ta", 0.0324, 0.0867, 0.5024], ["O", 0.8147, 0.0985, 0.6226], ["Ta", 0.3052, 0.254, 0.5287], ["O", 0.0938, 0.4543, 0.5751], ["O", 0.4107, 0.4525, 0.8692], ["Ta", 0.6078, 0.1529, 0.4971], ["O", 0.038, 0.064, 0.7672], ["O", 0.7422, 0.8808, 0.7219], ["Ta", 0.1747, 0.0262, 0.7993], ["O", 0.6471, 0.5075, 0.9017], ["O", 0.2048, 0.3634, 0.875], ["O", 0.6221, 0.6283, 0.4342], ["Ta", 0.6587, 0.6048, 0.7804], ["O", 0.3691, 0.3773, 0.9868], ["O", 0.8882, 0.3941, 0.6405], ["O", 0.2498, 0.2247, 0.5855], ["O", 0.8701, 0.8805, 0.9854], ["O", 0.0562, 0.9963, 0.8468], ["O", 0.8425, 0.8553, 0.878], ["O", 0.4303, 0.2482, 0.6528], ["O", 0.4684, 0.4922, 0.473], ["O", 0.9462, 0.2268, 0.5016], ["O", 0.8168, 0.6169, 0.5781], ["Nb", 0.9303, 0.4244, 0.7655], ["O", 0.1694, 0.5227, 0.971], ["O", 0.3353, 0.5058, 0.7366], ["O", 0.9195, 0.316, 0.7204], ["O", 0.5251, 0.0327, 0.7139], ["O", 0.606, 0.7538, 0.8714], ["O", 0.737, 0.2582, 0.8951], ["O", 0.986, 0.4861, 0.4763], ["O", 0.5059, 0.5111, 0.6798], ["O", 0.2941, 0.6318, 0.5669], ["O", 0.2077, 0.8617, 0.7966], ["O", 0.5389, 0.2129, 0.9606], ["O", 0.007, 0.579, 0.7587], ["O", 0.8326, 0.3428, 0.4389], ["Ta", 0.1177, 0.7113, 0.7732], ["Ta", 0.0043, 0.5116, 0.9446], ["O", 0.8685, 0.3779, 0.8184], ["O", 0.0454, 0.6202, 0.6253], ["O", 0.6313, 0.6278, 0.9874], ["O", 0.7056, 0.0714, 0.5365], ["O", 0.1363, 0.6415, 0.4383], ["Ta", 0.5287, 0.5934, 0.8664], ["Nb", 0.7685, 0.4152, 0.8701], ["Nb", 0.8931, 0.9617, 0.7486], ["O", 0.9009, 0.486, 0.8945], ["O", 0.479, 0.2031, 0.8832], ["O", 0.6543, 0.4856, 0.8281], ["O", 0.571, 0.6823, 0.7356], ["O", 0.4676, 0.2787, 0.7312], ["O", 0.6822, 0.3059, 0.5034], ["Ta", 0.6974, 0.8751, 0.8414], ["O", 0.6461, 0.016, 0.8717], ["O", 0.7675, 0.4958, 0.7525], ["O", 0.2995, 0.0789, 0.7575], ["O", 0.438, 0.8178, 0.6986], ["Ta", 0.2699, 0.3629, 0.7543], ["O", 0.3567, 0.8626, 0.4381], ["O", 0.044, 0.209, 0.648], ["O", 0.4572, 0.7745, 0.9566], ["O", 0.8716, 0.384, 0.5554], ["O", 0.8141, 0.9647, 0.7992], ["O", 0.5484, 0.6577, 0.5384]]}, "structure_after_r2scan": {"lattice_angstrom": [[10.88, 0.0, 0.0], [0.0, 10.88, 0.0], [0.0, 0.0, 32.087]], "sites_fractional": [["Si", 0.0242, 0.0082, 0.4138], ["Si", 0.2252, 0.2265, 0.4223], ["Si", 0.0358, 0.5378, 0.4286], ["Si", 0.2661, 0.7347, 0.4291], ["Si", 0.4583, 0.9675, 0.426], ["Si", 0.7573, 0.2397, 0.4111], ["Si", 0.5214, 0.5173, 0.4237], ["Si", 0.726, 0.732, 0.4298], ["Si", 0.1237, 0.3815, 0.3848], ["Si", 0.3695, 0.1185, 0.3821], ["Si", 0.1392, 0.8594, 0.3816], ["Si", 0.3793, 0.6195, 0.3813], ["Si", 0.6192, 0.3711, 0.3799], ["Si", 0.8844, 0.1168, 0.3732], ["Si", 0.6207, 0.876, 0.3866], ["Si", 0.8778, 0.6294, 0.3875], ["Si", 0.0063, 0.2571, 0.3378], ["Si", 0.2473, 0.9965, 0.3383], ["Si", 0.9977, 0.7496, 0.3403], ["Si", 0.2509, 0.4979, 0.3396], ["Si", 0.4937, 0.2464, 0.3391], ["Si", 0.7438, 0.9927, 0.3387], ["Si", 0.5023, 0.7504, 0.34], ["Si", 0.7526, 0.5025, 0.3412], ["Si", 0.125, 0.125, 0.2967], ["Si", 0.375, 0.375, 0.2967], ["Si", 0.125, 0.625, 0.2967], ["Si", 0.375, 0.875, 0.2967], ["Si", 0.625, 0.125, 0.2967], ["Si", 0.875, 0.375, 0.2967], ["Si", 0.625, 0.625, 0.2967], ["Si", 0.875, 0.875, 0.2967], ["Si", 0.0, 0.0, 0.2543], ["Si", 0.25, 0.25, 0.2543], ["Si", 0.0, 0.5, 0.2543], ["Si", 0.25, 0.75, 0.2543], ["Si", 0.5, 0.0, 0.2543], ["Si", 0.75, 0.25, 0.2543], ["Si", 0.5, 0.5, 0.2543], ["Si", 0.75, 0.75, 0.2543], ["Si", 0.125, 0.375, 0.2119], ["Si", 0.375, 0.125, 0.2119], ["Si", 0.125, 0.875, 0.2119], ["Si", 0.375, 0.625, 0.2119], ["Si", 0.625, 0.375, 0.2119], ["Si", 0.875, 0.125, 0.2119], ["Si", 0.625, 0.875, 0.2119], ["Si", 0.875, 0.625, 0.2119], ["Si", 0.0, 0.25, 0.1695], ["Si", 0.25, 0.0, 0.1695], ["Si", 0.0, 0.75, 0.1695], ["Si", 0.25, 0.5, 0.1695], ["Si", 0.5, 0.25, 0.1695], ["Si", 0.75, 0.0, 0.1695], ["Si", 0.5, 0.75, 0.1695], ["Si", 0.75, 0.5, 0.1695], ["Si", 0.125, 0.125, 0.1271], ["Si", 0.375, 0.375, 0.1271], ["Si", 0.125, 0.625, 0.1271], ["Si", 0.375, 0.875, 0.1271], ["Si", 0.625, 0.125, 0.1271], ["Si", 0.875, 0.375, 0.1271], ["Si", 0.625, 0.625, 0.1271], ["Si", 0.875, 0.875, 0.1271], ["Si", 0.9979, 0.0015, 0.0828], ["Si", 0.255, 0.2444, 0.0873], ["Si", 0.0007, 0.5001, 0.0855], ["Si", 0.2498, 0.7495, 0.0825], ["Si", 0.5003, 0.9997, 0.0832], ["Si", 0.7516, 0.249, 0.0823], ["Si", 0.501, 0.4991, 0.0846], ["Si", 0.743, 0.7583, 0.0872], ["Si", 0.1309, 0.3681, 0.0474], ["Si", 0.3745, 0.1255, 0.0413], ["Si", 0.1207, 0.8734, 0.0395], ["Si", 0.3768, 0.6207, 0.0405], ["Si", 0.6271, 0.3778, 0.0405], ["Si", 0.8781, 0.1293, 0.0366], ["Si", 0.6244, 0.8752, 0.0396], ["Si", 0.8703, 0.6341, 0.0491], ["Si", 0.0371, 0.2387, 0.9988], ["Si", 0.2277, 0.0218, 1.0], ["Si", 0.9653, 0.7653, 0.0015], ["Si", 0.268, 0.467, 0.0033], ["Si", 0.479, 0.2729, 0.0002], ["Si", 0.7707, 0.9781, 0.9969], ["Si", 0.5261, 0.721, 0.999], ["Si", 0.7409, 0.5304, 0.0044], ["O", 0.9715, 0.9652, 0.4603], ["O", 0.2405, 0.3999, 0.6384], ["O", 0.8824, 0.0725, 0.7037], ["O", 0.5045, 0.6077, 0.8077], ["O", 0.0149, 0.3297, 0.9585], ["O", 0.2561, 0.2573, 0.705], ["Ta", 0.2248, 0.2252, 0.6402], ["O", 0.7113, 0.0309, 0.9527], ["O", 0.1009, 0.5735, 0.894], ["O", 0.2874, 0.0653, 0.6631], ["Ta", 0.2426, 0.5324, 0.8666], ["O", 0.5823, 0.8801, 0.79], ["Ta", 0.8153, 0.995, 0.5735], ["O", 0.2811, 0.2719, 0.4672], ["O", 0.2161, 0.5802, 0.8121], ["Ta", 0.3348, 0.832, 0.9198], ["Ta", 0.3919, 0.6358, 0.6996], ["O", 0.6919, 0.1388, 0.4424], ["Ta", 0.0211, 0.826, 0.8706], ["Ta", 0.9381, 0.484, 0.5944], ["Ta", 0.3877, 0.11, 0.708], ["O", 0.709, 0.2683, 0.673], ["O", 0.4004, 0.9215, 0.8813], ["O", 0.3209, 0.6846, 0.4789], ["O", 0.7593, 0.7089, 0.8015], ["O", 0.751, 0.7705, 0.4803], ["O", 0.5038, 0.0274, 0.4705], ["O", 0.1944, 0.108, 0.5171], ["O", 0.2508, 0.125, 0.8386], ["Ta", 0.2052, 0.5468, 0.6067], ["O", 0.9673, 0.0006, 0.5479], ["O", 0.3334, 0.4194, 0.5342], ["O", 0.4686, 0.1985, 0.5272], ["O", 0.3667, 0.6531, 0.8873], ["O", 0.7553, 0.8368, 0.5688], ["O", 0.313, 0.629, 0.6498], ["Ta", 0.6223, 0.1282, 0.913], ["Ta", 0.5842, 0.8563, 0.7332], ["Ta", 0.3432, 0.2612, 0.8559], ["O", 0.12, 0.3585, 0.7723], ["O", 0.1304, 0.1278, 0.9833], ["O", 0.9954, 0.6765, 0.9613], ["Ta", 0.8831, 0.2134, 0.6676], ["O", 0.0315, 0.7254, 0.8262], ["O", 0.0039, 0.8122, 0.7444], ["O", 0.2909, 0.9576, 0.9594], ["O", 0.8436, 0.4895, 0.9702], ["O", 0.2407, 0.6839, 0.7296], ["Ta", 0.3963, 0.5817, 0.5155], ["Ta", 0.5494, 0.3302, 0.6806], ["O", 0.3766, 0.3007, 0.8004], ["Ta", 0.7231, 0.6809, 0.5316], ["O", 0.1603, 0.8091, 0.9055], ["Ta", 0.8511, 0.3883, 0.4939], ["O", 0.7605, 0.5393, 0.5019], ["O", 0.1154, 0.1213, 0.4367], ["Ta", 0.036, 0.0831, 0.4992], ["O", 0.8269, 0.0921, 0.6214], ["Ta", 0.3092, 0.2507, 0.5262], ["O", 0.0983, 0.4447, 0.5722], ["O", 0.4134, 0.4396, 0.8669], ["Ta", 0.6138, 0.1491, 0.4952], ["O", 0.0439, 0.0497, 0.7667], ["O", 0.749, 0.8678, 0.7198], ["Ta", 0.1783, 0.0116, 0.799], ["O", 0.6506, 0.4918, 0.9], ["O", 0.206, 0.3569, 0.8734], ["O", 0.6219, 0.6247, 0.4339], ["Ta", 0.6667, 0.5898, 0.7788], ["O", 0.3729, 0.3714, 0.9839], ["O", 0.897, 0.3803, 0.6379], ["O", 0.2593, 0.2116, 0.5838], ["O", 0.8729, 0.8733, 0.9832], ["O", 0.064, 0.9706, 0.846], ["O", 0.8464, 0.839, 0.8757], ["O", 0.4417, 0.2363, 0.6502], ["O", 0.4666, 0.4845, 0.4703], ["O", 0.951, 0.2243, 0.4985], ["O", 0.8243, 0.6097, 0.5756], ["Nb", 0.936, 0.4087, 0.7645], ["O", 0.1774, 0.5117, 0.9656], ["O", 0.3502, 0.4915, 0.7373], ["O", 0.9271, 0.3035, 0.7187], ["O", 0.5314, 0.0154, 0.7117], ["O", 0.6111, 0.7395, 0.8683], ["O", 0.7372, 0.2424, 0.8934], ["O", 0.9895, 0.4843, 0.4742], ["O", 0.5124, 0.4964, 0.6781], ["O", 0.2945, 0.6285, 0.5641], ["O", 0.2146, 0.848, 0.792], ["O", 0.546, 0.2101, 0.9595], ["O", 0.0103, 0.5654, 0.7583], ["O", 0.8366, 0.3422, 0.4361], ["Ta", 0.1225, 0.6967, 0.7716], ["Ta", 0.0062, 0.5046, 0.9442], ["O", 0.8752, 0.3617, 0.8168], ["O", 0.0542, 0.6103, 0.6228], ["O", 0.6355, 0.624, 0.9853], ["O", 0.7103, 0.0694, 0.536], ["O", 0.1384, 0.643, 0.4376], ["Ta", 0.5323, 0.5787, 0.8648], ["Nb", 0.7732, 0.3998, 0.8694], ["Nb", 0.8984, 0.9474, 0.7467], ["O", 0.9038, 0.4723, 0.893], ["O", 0.4763, 0.1861, 0.8828], ["O", 0.6636, 0.4728, 0.8271], ["O", 0.5805, 0.668, 0.7335], ["O", 0.4828, 0.2622, 0.7295], ["O", 0.6871, 0.3036, 0.5003], ["Ta", 0.7034, 0.8637, 0.8407], ["O", 0.6498, 0.0031, 0.8697], ["O", 0.7742, 0.4798, 0.7508], ["O", 0.3044, 0.0671, 0.7565], ["O", 0.4405, 0.8017, 0.6986], ["Ta", 0.28, 0.3496, 0.7541], ["O", 0.354, 0.8654, 0.4368], ["O", 0.0561, 0.1978, 0.647], ["O", 0.4643, 0.7699, 0.9559], ["O", 0.8748, 0.3788, 0.5532], ["O", 0.8187, 0.952, 0.797], ["O", 0.5519, 0.6512, 0.5355]]}, "definitions": "The barrier for holes is the channel's valence edge less the insulator's, and that for electrons is the insulator's conduction edge less the channel's. By our own rule, the glass's valence edge passes over one filled level for every 20 anions, which in oxides usually puts it 0.2 to 0.7 eV under the highest, and with nitrogen can put it further. Its conduction edge passes over up to as many empty levels that are spread over fewer than ten atoms.", "run_times": ["r²SCAN and HSE06 on the channel's crystal in our DFT code (8 atoms): 26 s on 16 vCPUs (Intel Xeon).", "melt, quench and vibrations of the glass with PET-MAD, 6 runs (98 atoms): 965 to 2,458 s each on 4 vCPUs (AMD EPYC, Intel Xeon).", "r²SCAN relaxation of the glass in our DFT code, 6 runs (98 atoms): 195 to 579 s each on 16 vCPUs (AMD EPYC, Intel Xeon).", "levels of the glass in our DFT code, once with HSE06 and twice with dielectric-dependent PBE0, 6 runs (98 atoms): 255 to 442 s each on 16 vCPUs (AMD EPYC, Intel Xeon).", "melt and quench of the insulator on the channel with PET-MAD, 10 runs (209 atoms): 498 to 1,234 s each on 16 vCPUs (AMD EPYC, Intel Xeon).", "r²SCAN relaxation of the stack in our DFT code, 10 runs (209 atoms): 103 to 604 s each on 16 vCPUs (AMD EPYC, Intel Xeon)."]}